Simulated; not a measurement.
{"formula": "MgMnIn2Br6", "space_group": "P-1", "property": "refractive index and optical absorption", "method": {"name": "r²SCAN+U+rVV10 by independent particles, moved to HSE06's gap, without excitons, local fields, phonons or spin–orbit coupling", "program": "dft", "known_error": "We have no test on magnets, and in our tests on 54 other crystals with direct gaps over 1.2 eV, it missed the refractive index measured below the gap by 3% on average."}, "notes": ["In a magnet one shift for all transitions is crude, and those within an ion's own shell, which colour many such crystals, are missing.", "Spin–orbit coupling, which is left out, may change the gap and this spectrum.", "The onsets share the error of HSE06's gap. We have no test on such magnets, and in our tests on 44 magnetic insulators of 3d metals HSE06 missed the measured gap by 0.7 eV on average.", "The remaining notes are on the crystal's structure and ground state.", "In our tests on five chlorides and bromides, the gap in r²SCAN with a U was up to 1.5 eV too narrow.", "r²SCAN+U+rVV10 can choose the wrong magnetic order, or give one to a crystal that really has none."], "structure": {"cell": {"a": 7.294, "b": 7.296, "c": 7.446, "alpha": 118.71, "beta": 119.43, "gamma": 90.41}, "sites": [["Mg", "1a", 0, 0, 0], ["Mn", "1e", 0.5, 0.5, 0], ["In", "2i", 0.2373, 0.7645, 0.5017], ["Br", "2i", 0.2257, 0.2255, 0.4982], ["Br", "2i", 0.2113, 0.3226, 0.0354], ["Br", "2i", 0.3057, 0.8073, 1.0005]], "relaxed_in": "r²SCAN+U+rVV10 (U = 1.7 eV on Mn)", "starting_structure": "a calculated one from the Alexandria database"}, "values": {"refractive_index_at_long_wavelengths": 2.12, "electronic_permittivity": 4.49, "refractive_index_at_589_nm": 2.21, "refractive_index_at_589_nm_by_polarisation": {"at 19° from b": 2.21, "at 14° from a": 2.21, "at 51° from c": 2.22}, "birefringence_at_long_wavelengths": 0.02, "birefringence_at_589_nm": 0.018, "abbe_number": 16, "onset_of_direct_absorption_at_1_per_μm_eV": 3.71, "onset_above_band_gap_eV": 0.11, "onset_of_direct_absorption_at_10_per_μm_eV": 4.23, "direct_absorption_at_589_nm_per_μm": 0, "efficiency_of_an_ideal_solar_cell_0.5_μm_thick_by_direct_absorption_percent": 0.5}, "ground_state": {"method": "r²SCAN+U+rVV10", "program": "dft", "energy_above_hull_meV_per_atom": 49, "magnetic_order": "antiferromagnetic"}, "notes_on_the_results": {"notes": ["Every transition is moved up by 0.51 eV, which makes the least direct gap 3.67 eV, as in HSE06. The band gap in HSE06 is 3.60 eV, and without phonons nothing is absorbed between the two.", "The transition across r²SCAN+U+rVV10's least direct gap is allowed: its Kane energy 2|p|²/m is 2.37 eV, as a mean over polarisations.", "Some polarisation reaches 1 per μm at 3.67 eV, and at 4.14 eV all of them do, a spread of 0.47 eV. The first polarisation lies at 45° from b and the last nearly perpendicular to the ab plane, 88° apart.", "Up to 11 eV, the mean ε₂, smoothed by 0.1 eV, has peaks of 8.3 at 5.7 eV and 3.8 at 10.3 eV."]}, "run_times": {"this_property": ["HSE06 single point with band energies (20 atoms, 8 k-points, bands at 5 k-points, spin-polarised): 63 s on 16 vCPUs (Intel Xeon).", "r²SCAN+U+rVV10 single point with independent-particle optics (20 atoms, 90 k-points, 205 bands, k·p interpolation between the k-points, spin-polarised): 3.0 min on 16 vCPUs (Intel Xeon).", "r²SCAN+U+rVV10 single point with independent-particle optics (20 atoms, 90 k-points, 1 k-point for the optics, 53 empty bands, spin-polarised): 1.8 min on 16 vCPUs (Intel Xeon).", "Together these used 93 vCPU-minutes."]}}